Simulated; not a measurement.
{"fragment": "(CH3)3CNH2", "formula": "C4H11N", "covered_by": "Cl*, 6 in the cell, or 5.9 a nm²", "face": "Ru(0001)", "about": "Part of a network of reactions for the thermal atomic layer deposition of Ru on itself. The slab was cut from the crystal at rev-vdW-DF2's lattice (a = 2.711, c = 4.276 Å), and is 6.4 Å thick, with its lowest 50% of atoms held. In rev-vdW-DF2's tests of this slab with Cl, CO and an adatom, a finer k-mesh than the energies' moved an energy of adsorption by up to 0.01 eV (0.5%), a wider cell (where the site was the same) by 0.01 eV (0.6%), and more held layers by 0.07 eV (3.3%), where the percentages are of those energies' mean size.", "method": "Plane-wave PAW DFT in our DFT code. rev-vdW-DF2 made the structures and vibrations, from starts that learned potentials proposed, and r²SCAN+rVV10, optB88-vdW and RPBE are single points on those structures. optB88-vdW is close kin to rev-vdW-DF2, so their agreement shows little. RPBE has no dispersion, so it binds large fragments too weakly, to the slab and to each other. A star marks what is adsorbed. Energies are electronic, with no zero-point energy unless they say so. PET-MAD ran with D3 dispersion. The slab is Ru64, with its lowest 32 atoms held, in a cell of 1.02 nm² by 25 Å, with a dipole correction. Its k-mesh is 2×2 shifted for structures and 3×3 shifted for energies, which are extrapolated from a Gaussian smearing of 0.2 eV. Each energy had a search for lower electronic states. rev-vdW-DF2's also tested for a magnet, and the other methods have spin only where it found one. In a bond or a structure the slab's atoms are marked (s) and the layer's (l), and z is from the slab's highest atom under the layer alone. Atoms count as bonded within 1.22 times the sum of their covalent radii plus 0.1 Å, and hollows of different stacking aren't told apart. Wavenumbers are with the slab held still, so by the reduced mass the stretch of a bond to one of its atoms is too low, by up to about half where that atom is much the lighter. The layer is held still too, so the stretch of a heavy atom's bond to one of its light atoms can be several times too low. The layer's copies are spectators, and whatever the equation names is added to them. Every structure has that same count, which stay whole on the slab but are arranged anew, and its energy is taken against the layer alone, as its own search arranged it, which needn't be the lowest way. What is added can squeeze the spectators into the rest of a small cell, which can cost more than on a wide face at this coverage. Only a metal atom that is added, bare or in a complex, may bond to spectators, and not if one of its ligands is their like. Any other bond to one counts as another species, and so as another step. Whether such a layer would form, or last at a process's temperature, isn't tested here.", "the_layer_alone_in_rev-vdW-DF2": {"copies_by_their_bonds": {"Cl to 3 Ru": 4, "Cl to 2 Ru": 2}}, "known_errors": ["Against 9 binding energies of H, O and small molecules on Ru, Rh and Ir, derived from measurements, the mean absolute error was 0.33 eV (29% of the mean size) in rev-vdW-DF2, 0.49 (43%) in r²SCAN+rVV10, 0.33 (29%) in optB88-vdW and 0.29 (25%) in RPBE. In rev-vdW-DF2, all of them were too strong. RPBE's error is mostly that of NH₃ and two alkanes, which it binds too weakly or not at all. In rev-vdW-DF2, 7 differences between them of over 0.2 eV (0.61 on average) were 25% off, and 100% had the right sign. So rev-vdW-DF2 missed our pass mark (0.2 eV and 25%, with differences under 50% off and 85% right in sign). Trends between faces are barely tested. No measured case had a halogen, a precursor or a large ligand, or was on Mo or a compound.", "That check is of clean faces. Among spectators only two values were checked, water's binding among O on Ru and CO's barrier to burning among O on Rh (with 0.44 of a layer, against the measured 0.5), and the mean absolute error was 0.18 eV (20% of the mean size) in rev-vdW-DF2, 0.33 (37%) in r²SCAN+rVV10, 0.18 (21%) in optB88-vdW and 0.27 (30%) in RPBE. These are too few for a pass.", "A lower arrangement may exist. A fragment that is no step's reactant has seldom had such a start.", "Of 161 random states and tops on covered faces, a search twice as long from another seed found one lower by over 0.1 eV for 29 (18%), by 1.12 eV at most, and only a higher one for 25. It found one for 1 of the 2 that had none.", "In 14 random cases with no spin in the narrower cells, VASP's r²SCAN+rVV10 gave the saddles' heights over their two ends within 0.008 eV of this program's on average (1.0% of their mean size), and 0.04 eV at worst."], "search": "The learned potential PET-MAD relaxed 72 starts, and then 32 changes to the lowest. Another learned potential relaxed the lowest again. DFT relaxed 3 of the proposed structures.", "reaction": "(CH3)3CNH2(g) → (CH3)3CNH2*", "its_energy_eV": {"covered": {"rev-vdW-DF2": -1.29, "r²SCAN+rVV10": -1.49, "optB88-vdW": -1.45, "RPBE": 0.0, "range": "1.49 eV, 141% of their mean size (0.20 eV without RPBE)", "signs": "too near zero to tell"}, "clean": {"rev-vdW-DF2": -1.44, "r²SCAN+rVV10": -1.65, "optB88-vdW": -1.48, "RPBE": -0.3}}, "rise_from_the_clean_face_eV": {"rev-vdW-DF2": 0.15, "r²SCAN+rVV10": 0.16, "optB88-vdW": 0.03, "RPBE": 0.31, "range": "0.28 eV, 172% of their mean size (0.13 eV without RPBE)", "signs": "too near zero to tell"}, "in_rev-vdW-DF2": {"bonded": "N to 1 Ru", "bonded_on_the_clean_face": "N to 1 Ru", "bonds_to_the_slab_Å": {"N14–Ru(s)": [2.29]}, "own_bonds_Å": {"C1–C5": 1.54, "C5–C6": 1.52, "C5–C10": 1.52, "C5–N14": 1.52}, "bader_charge_e": 0.16, "bader_charges_e": {"C1": 0.01, "C5": 0.3, "C6": 0.02, "C10": 0.02, "N14": -0.97}, "work_function_eV": {"the_layer_alone": 5.26, "with_it": 4.53}, "wavenumbers_cm-1": "76 79 103 114 130 172 234 287 290 313 378 396 428 506 582 732 851 915 923 948 1005 1011 1124 1141 1173 1259 1328 1352 1359 1382 1422 1428 1431 1444 1457 1462 1547 2930 2949 2954 3001 3009 3014 3019 3041 3045 3278 3336", "to_the_nearest_spectators_Å": ["H15–Cl(l) 2.43", "H16–Cl(l) 2.51", "H13–Cl(l) 2.67"], "structure_Å": "C1 0.00 0.00 4.73; H2 0.12 -0.41 5.74; H3 0.69 0.85 4.63; H4 -1.03 0.37 4.63; C5 0.30 -1.08 3.68; C6 1.73 -1.57 3.83; H7 1.97 -2.31 3.06; H8 1.86 -2.05 4.81; H9 2.45 -0.74 3.76; C10 -0.68 -2.24 3.82; H11 -0.61 -2.67 4.83; H12 -1.71 -1.90 3.65; H13 -0.44 -3.03 3.10; N14 0.12 -0.43 2.33; H15 -0.83 -0.03 2.34; H16 0.75 0.39 2.33; Ru(s) 0.24 -0.92 0.10; Cl(l) -3.23 0.22 2.08; Cl(l) 2.98 1.51 2.07; Cl(l) -2.59 -4.09 1.91"}, "run_times": ["a search for a fragment's layers with the learned potential PET-MAD (77 atoms): 969 s on 16 vCPUs (AMD EPYC).", "anneals by molecular dynamics, and relaxations with a learned potential, and not DFT (70 atoms): 92 s on one shared H100.", "relaxations with a learned potential, and not DFT, 2 runs (70 to 86 atoms): 1 to 2 s each on one shared H100.", "rev-vdW-DF2 relaxation of a slab in our DFT code, 7 runs (70 to 86 atoms): 33 to 153 s each on 16 vCPUs (AMD EPYC, Intel Xeon).", "rev-vdW-DF2 single point on a slab in our DFT code, with a search for lower electronic states, 4 runs (70 to 86 atoms): 27 to 448 s each on 16 vCPUs (AMD EPYC, Intel Xeon).", "a search for a fragment's poses with the learned potential PET-MAD (80 atoms): 494 s on 16 vCPUs (AMD EPYC).", "a search for a fragment's poses among spectators with the learned potential PET-MAD (86 atoms): 407 s on 16 vCPUs (Intel Xeon).", "r²SCAN+rVV10 single point on a slab in our DFT code, with a search for lower electronic states, 2 runs (70 to 86 atoms): 141 to 419 s each on 16 vCPUs (AMD EPYC, Intel Xeon).", "optB88-vdW single point on a slab in our DFT code, with a search for lower electronic states, 2 runs (70 to 86 atoms): 41 to 109 s each on 16 vCPUs (AMD EPYC, Intel Xeon).", "RPBE single point on a slab in our DFT code, with a search for lower electronic states, 2 runs (70 to 86 atoms): 38 to 107 s each on 16 vCPUs (AMD EPYC, Intel Xeon).", "rev-vdW-DF2 force constants of an adsorbate by finite differences in our DFT code, 3 runs (86 atoms): 542 to 845 s each on 16 vCPUs (AMD EPYC, Intel Xeon)."]}